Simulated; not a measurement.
{"film": "amorphous In–Ga oxide (In:Ga = 1:5)", "defect": "one or two trapped holes", "series": "Trapped holes in amorphous In–Ga oxide (In:Ga = 1:5), from site to site", "method": "Plane-wave PAW DFT in our DFT code, at the one k-point (¼, ¼, ¼) and at the film's own fixed lattice. r²SCAN found the structures, with the middle of a smooth cutoff at 330 eV in the searches and then at 540 eV. HSE06, DD-PBE0 and HISS are single points at those structures, at 510 eV. DD-PBE0 has 1/ε∞ = 0.298 of exact exchange, by the film's calculated ε∞, and HISS is a double range-separated hybrid. An even number of electrons was relaxed without spin, and then tested for a lower magnetic state in r²SCAN, but not in the hybrids. \"HSE06, relaxed\" is no single point, but has each structure converged again in HSE06. At each charge DFT relaxed starting structures about the site. Where a first round of those gave a form of the wanted sort, with an even number of electrons, a learned potential proposed more. The lowest form of that sort was taken, which needn't be the lowest in the cell. Where hops were searched, it then settled, step by step, into any lower minimum that it reaches with its charge kept, either over less than 0.2 eV or, if that minimum is no hop away, by a way no higher than its lowest hop. The film wasn't annealed about it. No atom comes or goes, and charge 0 is the perfect film. At +2 two O are bonded, as a peroxide. The first starts lay within about 3.5 Å of the chosen O, and were followed wherever they relaxed to. At +1 one hole is trapped, within 4.2 Å of the chosen O, and may lie on other atoms. A single hole counts as trapped if two atoms have at least 0.45 of its spin in r²SCAN, by Hirshfeld's moments. r²SCAN tends to spread a hole, and to distort the film too little about it. It may find none where a hybrid would, and the hybrids' single points may bind one too weakly. That, or a missed form, would make the correlation energy U too low. So a hole was also relaxed in HSE06 directly, with the metals pushed back from one O near the defect, and the spin set there. It began from r²SCAN's lowest minimum, or from the form with no hole, and r²SCAN's starts may include its result. In \"HSE06, relaxed\", levels and comparisons between sites take the lower of the two forms, unless that hole went over 4.2 Å away. Where it's over 0.1 eV the lower, those comparisons leave out the other methods' values that involve this charge, as a film's means always do. They leave out those values in every method where HSE06's hole didn't stay at the defect, and r²SCAN's lies over 0.2 eV above one that spread or went elsewhere. A formation energy has the Fermi level at the same method's conduction edge and has Kumagai and Oba's correction for a charge's images. A level (q/q′) is the Fermi level at which those charges' lowest forms tie. Unless they say otherwise, levels are counted from the same method's conduction edge in the perfect cell, with its atoms at rest, so a positive one is in the band. The valence edge is that cell's highest filled level, and a level under it means that the holes would rather be in the band. Two charges' forms may lie at different places, and what is calculated from both then includes the energy of that move. The edges are from a 2×2×2 mesh through Γ. Electrons that spread over more than a quarter of the atoms are the band's, and give no value. Atoms' charges and spins, lengths and harmonic wavenumbers are r²SCAN's, the last with all but the defect's own atoms held. A free energy adds the ideal gases, those atoms' modes and an O₂'s spin states, less the chosen O's three modes for each O of the film that those atoms include or replace, and no other change in the film's vibrations or edges. To see whether the glass itself had relaxed, each of r²SCAN's forms was undone and relaxed, which can miss a gain. A form one hop away wasn't, and may include one. It's the end of a hop that was recorded, and others may end lower. In, Ga and Zn count as bonded to O, F or N within 2.65, 2.35 and 2.5 Å, and to Cl within 0.35 more. Two anions are bonded within 2.1 Å, or 2.3 with Cl. A metal's count of O leaves out an added O₂. Its bond to O is broken or made if it passes that length by 0.15 Å on both sides. Coordinates are in Å from the middle of the defect's anions, or from the O that has most of a lone hole, as are a form's distances to the chosen site and to other forms. The film's change leaves out any atom that is added or taken out, with its bonds.", "film's_making": "The film is modelled by 8 cubic, periodic and stoichiometric cells of 180 atoms, with no surface and no hydrogen of their own. A learned potential cooled each from a melt, at 10 K/ps from 1,900 to 700 K, at no pressure. r²SCAN relaxed the cells to zero pressure, though a cube keeps a shear stress of about 1 GPa, and aged them: it put a vacancy (neutral, and +2) or a proton at each O, or a hydride beside each metal atom, relaxed, undid that and relaxed again, and kept any form that was over 0.04 eV lower with no O–O or metal–metal bond. A wider search can still find lower ones. A sputtered or ALD film isn't made so, and its structure may differ.", "known_errors": "At 30 sites of ten such defects in three compositions, r²SCAN's search was repeated with up to twice the starts and other random shakes. Of their 55 forms, 51 kept their energy within 0.05 eV. The other four differed by 0.3 to 0.5 eV (20 to 35% of r²SCAN's mean gap), two each way, so a search can miss a lower form. In cells four times as large, relaxed again in r²SCAN at the lower cutoff and with no new search, 55 formation energies moved by 0.13 eV, and 39 levels by 0.12 (root mean squares; both about 9% of that gap). Those of charged added O, of two holes and of two trapped electrons moved by up to 0.5. One lone hole spread further there. At the same structures, 16 r²SCAN levels differed in VASP by 0.04 eV, and 47 formation energies by 0.08 (root mean squares; 3 and 6% of that gap). From each method's conduction edge, 27 two-electron levels of added O, and of N, F or Cl in an O's place, lay on average 0.60 eV higher in r²SCAN than in the RPA with G₀W₀'s edge, and 0.42 higher in HSE06 (20 and 14% of G₀W₀'s gap). DD-PBE0's and HISS's differed from the RPA's by 2 and 4% of it (root mean squares).", "lab_check": "No energy or level of this defect in an amorphous film was compared with a measurement, so those and their trends with composition are unchecked. We found no sound measured energy of a peroxide of In, Ga or Zn. In crystals, the enthalpies of making Li₂O₂, SrO₂ and BaO₂ from their metals' oxides and O₂ were compared with measured ones, at 298 K and with r²SCAN's harmonic modes. HSE06's were too high by 0.29 eV for each added O (a root mean square; 49% of their size), which misses our bar of 0.2 eV, DD-PBE0's by 49%, HISS's by 41% and r²SCAN's by 27%. HSE06's changes between metals were off by 17% of the measured changes, within our bar of 50%. In crystalline β-Ga₂O₃ a spin resonance is put down to a hole that traps itself on one O, though that is disputed. r²SCAN's search found none there, which is a miss. HSE06's direct relaxation was added after that, and so doesn't count, but traps one, with its level 0.14 eV (3% of the gap) over the valence edge. HSE06's gap of amorphous InGaZnO₄ is 21% under measured ones, and DD-PBE0's and HISS's are 8 to 9% over.", "cell": {"atoms": "In12 Ga60 O108", "side_Å": 12.98, "film's_density_g/cm³": 5.5}, "site": "cell 2, site 137, an O that was chosen for having the largest share of its cell's highest filled level in r²SCAN", "that_O_in_the_perfect_film": {"its_metals_(and_how_many_O_each_has)": "Ga at 1.81 Å (4 O), Ga at 1.98 Å (5 O), In at 2.07 Å (6 O)", "Bader_charge_e": -1.32, "electron's_potential_energy_over_the_mean_at_O_eV": 0.77, "atoms_within_3.5_Å_of_it_xyz": "O 0.00 0.00 0.00; Ga -1.63 -0.47 0.64; Ga 1.67 -0.56 0.89; In 0.81 0.95 -1.65; O 0.90 0.34 2.36; O 2.54 -0.22 -0.83; O -1.07 -1.95 1.68; O 0.61 -1.12 -2.49; O 1.52 -2.35 0.36; O 1.74 2.27 0.11; O -2.53 -1.14 -0.79; O -0.98 2.16 -1.82; O -2.66 0.89 1.40; Ga -0.15 -3.11 0.53; Ga 2.01 -1.96 -1.61; In -1.29 -1.83 -2.49; Ga 1.43 2.33 1.96"}, "cell's_gap_eV": {"r²SCAN": 2.07, "HSE06": 3.18, "DD-PBE0": 4.38, "HISS": 4.22, "HSE06, relaxed": 3.21}, "calculated_static_permittivity_in_the_correction": 11.8, "charges": [{"charge": "+2", "starting_structures": "47, of which 5 shared their charge with a band, or had no bond to hold it", "it_is": "a peroxide ion", "bonds": ["O–O at 1.526 Å"], "its_anions": [{"atom": "O", "its_metals_(and_how_many_O_each_has)": "Ga at 1.91 Å (5 O), In at 2.16 Å (7 O), In at 2.60 Å (6 O)", "Bader_charge_e": -0.74}, {"atom": "O", "its_metals_(and_how_many_O_each_has)": "In at 2.12 Å (6 O), In at 2.32 Å (7 O)", "Bader_charge_e": -0.7}], "from_the_chosen_site_Å": 1.88, "film's_change": {"furthest_move": "O by 1.23 Å", "move_over_0.5_Å": "1 O and 1 Ga", "bonds_broken": "2 Ga–O", "bonds_made": "1 In–O and 1 Ga–O"}, "atoms_within_3.5_Å_xyz": "O 0.35 -0.35 -0.58; O -0.35 0.35 0.58; In -1.70 -1.00 -0.75; Ga 1.90 -1.16 0.19; In 0.72 2.13 0.12; O 2.30 0.68 0.90; O -1.08 -2.54 0.52; O 1.32 -1.44 2.09; O -2.44 0.72 -1.73; Ga -0.37 -2.19 2.20; O -3.07 -0.40 0.90; Ga 1.82 0.24 2.68; O -1.19 3.07 -0.04; O 2.97 -0.65 -1.32; O 1.22 2.55 -1.87", "its_own_atoms'_wavenumbers_cm⁻¹": [839, 539, 447, 319, 295, 154], "formation_energy_eV": {"r²SCAN": 4.02, "HSE06": 4.47, "DD-PBE0": 5.52, "HISS": 5.53, "HSE06, relaxed": 4.5}, "of_which_the_images'_correction_in_r²SCAN_eV": 0.42}, {"charge": "+1", "starting_structures": "11", "atoms_with_at_least_0.1_of_the_hole's_spin": [{"atom": "O", "its_metals_(and_how_many_O_each_has)": "Ga at 1.88 Å (4 O), Ga at 2.14 Å (5 O), In at 2.15 Å (6 O)", "Bader_charge_e": -0.99, "spin": 0.53}, {"atom": "O", "its_metals_(and_how_many_O_each_has)": "Ga at 1.90 Å (5 O), In at 2.08 Å (6 O), In at 2.24 Å (6 O)", "Bader_charge_e": -1.11, "spin": 0.34, "from_the_first_Å": 2.38}], "from_the_chosen_site_Å": 0.07, "film's_change": {"furthest_move": "O by 0.37 Å"}, "atoms_within_3.5_Å_xyz": "O 0.00 0.00 0.00; Ga -1.69 -0.45 0.69; Ga 1.83 -0.53 0.97; In 0.89 1.19 -1.55; O 0.48 -0.93 -2.13; O 0.87 0.40 2.28; O 2.56 -0.12 -0.76; O -1.07 -1.89 1.71; O 1.54 -2.29 0.42; O -2.57 -1.09 -0.75; O 1.74 2.38 0.12; O -0.98 2.24 -1.74; Ga -0.14 -3.05 0.56; O -2.62 0.98 1.40; Ga 2.00 -1.88 -1.52; In -1.38 -1.79 -2.47; Ga 1.44 2.48 1.98", "formation_energy_eV": {"r²SCAN": 1.93, "HSE06": 2.39, "DD-PBE0": 2.93, "HISS": 2.98, "HSE06, relaxed": 2.4}, "of_which_the_images'_correction_in_r²SCAN_eV": 0.12, "the_hole_as_it_relaxed_in_HSE06_directly,_with_that_method's_lengths_and_spins": {"atoms_with_at_least_0.1_of_the_hole's_spin": [{"atom": "O", "its_metals_(and_how_many_O_each_has)": "Ga at 1.90 Å (4 O), In at 2.15 Å (6 O), Ga at 2.18 Å (5 O)", "spin": 0.61}, {"atom": "O", "its_metals_(and_how_many_O_each_has)": "Ga at 1.89 Å (5 O), In at 2.06 Å (6 O), In at 2.23 Å (6 O)", "spin": 0.3, "from_the_first_Å": 2.33}], "from_the_chosen_site_Å": 0.08, "from_the_other_charges'_forms_Å": {"+2": 1.8}, "film's_change": {"furthest_move": "O by 0.42 Å"}, "formation_energy_eV": {"HSE06, relaxed": 2.4}}}], "between_the_charges'_forms_in_r²SCAN_Å": {"+2 and +1": 1.8}, "levels_from_the_conduction_edge_eV": {"(+2/0)": {"r²SCAN": -2.01, "HSE06": -2.24, "DD-PBE0": -2.76, "HISS": -2.76, "HSE06, relaxed": -2.25}, "(+2/+1)": {"r²SCAN": -2.09, "HSE06": -2.08, "DD-PBE0": -2.58, "HISS": -2.55, "HSE06, relaxed": -2.1}, "(+1/0)": {"r²SCAN": -1.93, "HSE06": -2.39, "DD-PBE0": -2.93, "HISS": -2.98, "HSE06, relaxed": -2.4}}, "those_levels_over_the_valence_edge_eV": {"(+2/0)": {"r²SCAN": 0.05, "HSE06": 0.95, "DD-PBE0": 1.62, "HISS": 1.45, "HSE06, relaxed": 0.96}, "(+2/+1)": {"r²SCAN": -0.02, "HSE06": 1.1, "DD-PBE0": 1.79, "HISS": 1.67, "HSE06, relaxed": 1.12}, "(+1/0)": {"r²SCAN": 0.13, "HSE06": 0.8, "DD-PBE0": 1.45, "HISS": 1.24, "HSE06, relaxed": 0.81}}, "correlation_energy_U,_the_second_electron's_level_less_the_first's_eV": {"r²SCAN": 0.16, "HSE06": -0.3, "DD-PBE0": -0.35, "HISS": -0.43, "HSE06, relaxed": -0.31}, "notes": ["In r²SCAN the level (+2/+1) is under the valence edge, so that charge's holes would rather be in the band."], "note_on_the_runs": "A run of rough relaxations has up to four, with the time of all and the steps of the longest.", "run_times": ["rough r²SCAN relaxations of a search, in our DFT code, 26 runs (180 atoms): 123 to 1,488 s each on 4 vCPUs (AMD EPYC, Intel Xeon).", "relaxations with a learned potential, and not DFT (180 atoms): 5 s on one shared H100.", "r²SCAN relaxation and single point, in our DFT code, 3 runs (180 atoms): 396 to 1,003 s each on 8 vCPUs (Intel Xeon).", "single points in HSE06, DD-PBE0, HISS, with the search for lower states, in our DFT code, 3 runs (180 atoms): 45 to 120 s each on one H100.", "HSE06 relaxation and single point, in our DFT code, 4 runs (180 atoms): 23 to 50 s each on one H100.", "r²SCAN force constants by finite differences, in our DFT code, 2 runs (180 atoms): 544 to 1,130 s each on 8 vCPUs (Intel Xeon).", "single points in r²SCAN, HSE06, DD-PBE0, HISS, with the search for lower states, in our DFT code (180 atoms): 142 s on one H100.", "single points in HSE06, with the search for lower states, in our DFT code (180 atoms): 39 s on one H100."]}